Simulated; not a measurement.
{"formula": "Ac(CN2)I", "space_group": "P2_1/m", "property": "effective masses", "method": {"name": "r²SCAN without spin–orbit coupling or phonons, as the bare bands' conductivity masses, averaged over each edge's carriers at 300 K", "program": "The DFT code and BoltzTraP2 26.3.1", "known_error": "In our tests against HSE06 with spin–orbit coupling, r²SCAN's mean masses were 8% off for the electrons of 12 semiconductors and 13% off for the holes of nine, which were mostly too light."}, "notes": ["A carrier's mass is the harmonic mean over directions.", "The distance to the next band is the least at one k-point, among the states within 0.1 eV of the edge.", "Spin–orbit coupling on its heavy atoms can change the masses markedly.", "Values are capped at 50 mₑ. A heavier mass is only rough, and the interpolation's noise can make it far too light.", "The remaining notes are on the crystal's structure and ground state.", "The gap in r²SCAN is typically 20 to 30% too narrow, by our tests.", "With spin–orbit coupling a gap in r²SCAN is usually too narrow, so it needn't be nearer the real one than the gap without."], "structure": {"cell": {"a": 5.594, "b": 4.311, "c": 8.482, "beta": 98.64}, "sites": [["Ac", "2e", 0.1809, 0.25, 0.2088], ["C", "2e", 0.347, 0.25, 0.87], ["N", "2e", 0.1307, 0.25, 0.889], ["N", "2e", 0.5606, 0.25, 0.8561], ["I", "2e", 0.7372, 0.25, 0.4429]], "relaxed_in": "r²SCAN", "starting_structure": "a calculated one from the Alexandria database"}, "values": {"electron_mass_mₑ": 1.3, "electron_masses_by_direction_mₑ": {"at 18° from a": 0.66, "at 18° from the normal to the ab plane": 1.5, "along b": 4.9}, "electron_density_of_states_mass_mₑ": 1.8, "effective_density_of_conduction_states_at_300_K_per_cm3": 5.8e+19, "conduction_bottom_at": "Γ", "distance_to_the_next_conduction_band_eV": 0.5, "hole_mass_mₑ": 0.94, "hole_masses_by_direction_mₑ": {"along b": 0.51, "along a": 0.82, "normal to the ab plane": "over 50"}, "hole_density_of_states_mass_mₑ": 1.8, "effective_density_of_valence_states_at_300_K_per_cm3": 5.9e+19, "valence_top_at": "Γ", "distance_to_the_next_valence_band_eV": 0.21}, "ground_state": {"method": "r²SCAN", "program": "dft", "energy_above_hull_meV_per_atom": 1, "magnetic_order": "none"}, "notes_on_the_results": {"notes": ["Holes, whose edge lies at Γ: 0.51 mₑ along b, 0.82 along a and 96 normal to the ab plane, with a harmonic mean of 0.94. Their density-of-states mass, with all bands and valleys, is 1.77 mₑ. At the edge's own wavevector, the next band lies 0.26 eV lower. Among the states within 0.1 eV of the edge, that vertical distance falls to about 0.21 eV."]}, "run_times": {"this_property": ["r²SCAN single point with band energies (10 atoms, 48 k-points, bands at 84 k-points): 32 s on 4 vCPUs (Intel Xeon).", "r²SCAN single point with band energies, 4 runs (10 atoms, 48 k-points): from 14 s (bands at 290 k-points) to 27 s (bands at 320 k-points) on 16 vCPUs (Intel Xeon), summing to 90 s.", "BoltzTraP2, band interpolation and Boltzmann transport (10 atoms, 4 bands, 617 irreducible k-points): 7 s on 4 vCPUs (AMD EPYC).", "Together these used 27 vCPU-minutes."]}}